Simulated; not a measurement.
{"formula": "BaAl4O7", "space_group": "Pnma", "property": "point defect", "of": {"defect": "Si on Al's site", "site": ["Al", "8d", 0.0922, 0.6319, 0.2937]}, "method": {"name": "HSE06 supercell at one k-point, with the atoms held where r²SCAN left them after a search in PBEsol, and corrected for its size", "program": "VASP 6.6.1, with our DFT code for the band gap and the permittivities, and pydefect 0.10.1 for the correction", "known_error": "Twenty donors' levels were 0.13 eV from measured ones on average, but the eight deeper than 0.1 eV were 0.3 off and the worst 1.2."}, "notes": ["Only the nearest neighbours are listed, so longer bonds may be left out.", "The remaining notes are on the crystal's structure and ground state.", "The gap in r²SCAN is typically 20 to 30% too narrow, by our tests."], "caution": "Some of these results are doubtful; see the notes after them.", "structure": {"cell": {"a": 10.264, "b": 12.891, "c": 4.898}, "sites": [["Ba", "4c", 0.1664, 0.25, 0.2266], ["Al", "8d", 0.0922, 0.6319, 0.2937], ["Al", "8d", 0.1569, 0.0016, 0.7997], ["O", "4c", 0.3384, 0.25, 0.7082], ["O", "8d", 0.0693, 0.1162, 0.8024], ["O", "8d", 0.1097, 0.6134, 0.6454], ["O", "8d", 0.1899, 0.5312, 0.1453]], "relaxed_in": "r²SCAN", "starting_structure": "a calculated one from the Materials Project"}, "values": {"host_band_gap_eV": 6.03, "stable_charges": [1, -1], "further_charges_may_be_stable": true, "transition_levels": [{"charges": "+1/-1", "above_valence_band_eV": 5.93, "below_conduction_band_eV": 0.1}]}, "ground_state": {"method": "r²SCAN", "program": "our DFT code", "energy_above_hull_meV_per_atom": 40, "magnetic_order": "none"}, "notes_on_the_results": {"notes": ["Charges from +1 to −1 were calculated, in a supercell of 96 atoms whose images lie 9.8 Å apart. There, at one mean-value k-point, away from Γ, VASP relaxed 13 defect structures with PBEsol, and then, with r²SCAN, the best at each charge that the defect held. A relaxation stops, often at its first step in the second functional, once it is predicted to gain under 4 meV more in the first or 8 meV in the second, and that gain is counted. One that runs out of steps may have up to 50 meV left. The size correction (after Kumagai and Oba) uses a static permittivity of 8.6 to 16.8 by axis. Of two sites it is on the one that is lowest at a charge of +1, by 0.42 eV in PBEsol. Its other charges were started only there, and on another site its levels may differ.", "VASP then ran HSE06 on two of the defect's structures and on the perfect cell, with the atoms held. Those are the states that were stable in r²SCAN or might become so, and the hybrid hasn't tested any other charge. The valence-band top is the perfect cell's highest level, moved by r²SCAN's step from its k-point to the true top, and the gap of 6.0 eV is HSE06's by our DFT code.", "As the Fermi level rises through the gap, the defect's charge goes from +1 to −1. (+1/−1) lies 5.93 eV above the valence-band top and 0.10 eV below the conduction-band bottom. It takes more than one electron at once, but there the charge 0 lies 0.07 eV higher by a hydrogen-like estimate, so near that a negative U isn't shown.", "Counting from the valence-band top, the study from r²SCAN's energies, in the same gap, has (+1/−1) at 5.94 eV.", "At a charge of +1, it has 4 O at 1.60 to 1.67 Å, where Al had 4 O at 1.73 to 1.79 Å. At a charge of −1, it has 4 O at 1.69 to 1.83 Å, where Al had 4 O at 1.73 to 1.79 Å, and lies 0.3 Å off the site, and 3 O atoms have moved 0.9 to 1.1 Å off their sites.", "The level (+1/−1) lies so near the conduction-band bottom that the charge −1 may not be stable. HSE06 often makes so wide a gap too narrow, by a few tenths of an eV or, in the widest, by over 2 eV, so levels may lie further from one edge or both than is given, and one just inside the true gap may be missed.", "The remaining notes are on the crystal's structure and ground state.", "The crystal's relaxation began in space group Pmc2_1 with 48 atoms in the primitive cell, and ended within 0.03 Å of the higher symmetry of space group Pnma.", "Another structure of this formula, one built by analogy with a form of SrAl₄O₇, in space group C2/c, lies 24 meV per atom below the crystal."]}, "run_times": {"this_property": ["Our DFT code, r²SCAN single point (48 atoms, 16 k-points): 42 s on 4 vCPUs (Intel Xeon).", "Our DFT code, r²SCAN single point (48 atoms, 72 k-points): 41 s on 16 vCPUs (Intel Xeon).", "Our DFT code, HSE06 single point with band energies (48 atoms, 8 k-points, bands at 1 k-point): 91 s on 32 vCPUs (AMD EPYC).", "Our DFT code, r²SCAN single point with band energies (48 atoms, 32 k-points, bands at 4 k-points): 15 s on 16 vCPUs (AMD EPYC).", "Our DFT code, r²SCAN DFPT Γ-point phonons, permittivity and Born charges with their ground state (48 atoms, 16 k-points, further k-points of its own for the field's response): 4.8 min on 16 vCPUs (Intel Xeon).", "pydefect, finite-size charge corrections, 14 runs: 2 to 3 s each on 4 vCPUs, summing to 31 s.", "Its runs, timed or not, include those on the perfect crystal, and the semilocal search for the defect's structures."]}}